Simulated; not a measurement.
{"formula": "InAlN2", "space_group": "Pmc2_1", "property": "Seebeck coefficient against doping and temperature", "of": {"carriers": "holes"}, "method": {"name": "Boltzmann equation at a constant relaxation time, on HSE06's bands with spin–orbit coupling, as our own script fitted them to its levels and r²SCAN's", "program": "The DFT code and BoltzTraP2 26.3.1"}, "notes": ["BoltzTraP2 interpolated the bands from 204 k-points that symmetry leaves distinct, and misses further points near the edges by about 1 meV.", "Each mass is that of one parabolic band with as many holes and the same conductivity or Seebeck coefficient.", "The values without an axis are for grains of all orientations side by side.", "While one sign of carrier conducts, the coefficient depends on how the relaxation time changes with energy, and not on its length. The second set of values has scattering in proportion to the density of states, which in doped crystals missed measurements by more, nearly always falling short, and sometimes had the wrong sign.", "Doping only moves the Fermi level in the static crystal's bands, which is crude at 10²¹ per cm³. Phonon drag and polarons are left out, and whether the crystal can be so doped or so heated isn't calculated.", "The remaining notes are on the crystal's structure and ground state.", "The gap in r²SCAN is typically 20 to 30% too narrow, by our tests."], "caution": "Some of these results are doubtful; see the notes after them.", "structure": {"cell": {"a": 3.294, "b": 5.771, "c": 5.372}, "sites": [["In", "2a", 0, 0.176, 0], ["Al", "2b", 0.5, 0.3394, 0.4984], ["N", "2a", 0, 0.1893, 0.5937], ["N", "2b", 0.5, 0.3659, 0.1484]], "relaxed_in": "r²SCAN", "starting_structure": "an ordered model of a disordered alloy, made by putting other elements into a structure from the Materials Project or the Crystallography Open Database and relaxing it with the learned potential PET-OMat"}, "values": {"net_doping_per_cm3": [1e+18, 1e+19, 1e+20, 1e+21], "seebeck_coefficient_microvolt_per_K": {"300 K": [558, 361, 176, 54], "600 K": [658, 460, 267, 116], "900 K": [732, 534, 340, 174]}, "seebeck_coefficient_with_scattering_by_density_of_states_microvolt_per_K": {"300 K": [502, 306, 127, 16], "600 K": [593, 396, 203, 46], "900 K": [650, 452, 257, 84]}, "seebeck_coefficient_by_axis_microvolt_per_K": {"a": {"300 K": [551, 354, 168, 47], "600 K": [646, 448, 255, 103], "900 K": [715, 517, 323, 157]}, "b": {"300 K": [590, 393, 203, 68], "600 K": [696, 498, 305, 154], "900 K": [783, 586, 391, 221]}, "c": {"300 K": [585, 388, 202, 70], "600 K": [690, 493, 299, 135], "900 K": [762, 564, 369, 194]}}, "conductivity_over_relaxation_time_1e18_per_ohm_m_s": {"300 K": [0.026, 0.26, 2.4, 17], "600 K": [0.021, 0.21, 2.0, 15], "900 K": [0.017, 0.17, 1.7, 14]}, "conductivity_over_relaxation_time_by_axis_1e18_per_ohm_m_s": {"a": {"300 K": [0.063, 0.63, 5.7, 34], "600 K": [0.046, 0.46, 4.4, 31], "900 K": [0.036, 0.36, 3.5, 28]}, "b": {"300 K": [0.006, 0.061, 0.63, 5.9], "600 K": [0.0062, 0.062, 0.62, 6.1], "900 K": [0.0063, 0.063, 0.64, 6.5]}, "c": {"300 K": [0.0093, 0.093, 0.94, 9.6], "600 K": [0.0094, 0.094, 0.94, 9.2], "900 K": [0.009, 0.09, 0.9, 8.7]}}, "fermi_level_below_the_valence_band_top_eV": {"300 K": [-0.11, -0.05, 0.02, 0.17], "600 K": [-0.27, -0.15, -0.03, 0.15], "900 K": [-0.47, -0.29, -0.11, 0.11]}, "conductivity_mass_in_electron_masses": {"300 K": [1.1, 1.1, 1.2, 1.7], "600 K": [1.4, 1.4, 1.4, 1.8], "900 K": [1.7, 1.7, 1.7, 2.0]}, "seebeck_mass_in_electron_masses": {"300 K": [1.6, 1.7, 1.7, 1.8], "600 K": [1.8, 1.8, 1.8, 2.2], "900 K": [2.1, 2.1, 2.2, 2.5]}, "highest_power_factor_over_relaxation_time_1e10_W_per_m_K2_s": {"300 K": 7.6, "600 K": 21, "900 K": 43}, "doping_at_that_power_factor_per_cm3": {"300 K": 1e+20, "600 K": 1e+21, "900 K": 1e+21}, "seebeck_coefficient_at_that_power_factor_microvolt_per_K": {"300 K": 154, "600 K": 116, "900 K": 174}, "gap_of_these_bands_eV": 2.51}, "ground_state": {"method": "r²SCAN", "program": "dft", "energy_above_hull_meV_per_atom": 39, "magnetic_order": "none"}, "notes_on_the_results": {"notes": ["The bands are r²SCAN's, corrected by a fit to HSE06's own levels at 64 k-points. Near the edges the fit misses a point that is left out of it by about 1 meV, on average.", "The bands have a gap of 2.51 eV, against a gap of 1.78 eV in r²SCAN with spin–orbit coupling.", "Within 0.3 eV of their top, the valence bands have maxima at Γ (one valley), at Γ (one valley, 0.23 eV lower), at Γ (one valley, with one spin, 0.27 eV lower) and at the zone-boundary point k = (0, 0, 0.5) (one valley, with one spin, 0.29 eV lower). Here k is in the reciprocal axes of the conventional cell. Valleys with a barrier of under 15 meV between them count as one. Where the coupling parts the spins, a valley that is named for a point may lie beside it.", "The highest power factor is sought among the dopings of 10¹⁷ to 10²¹ per cm³ that give the coefficient the carriers' own sign, and leave the Fermi level within 0.5 eV of the gap. At 600 and 900 K it is still rising at one of those limits.", "The remaining notes are on the crystal's structure and ground state.", "Another structure of this formula, one from the Materials Project in space group Pna2_1, lies 26 meV per atom below the crystal."], "on_the_method": {"known_error": "In our only tests with gaps over 1 eV in r²SCAN, on three oxides and TiCoSb, whose gaps reach 2.2 eV, it fell short of all 14 measured coefficients, typically by a third."}}, "run_times": {"this_property": ["r²SCAN+SOC single point with band energies, 3 runs (8 atoms, 90 k-points): from 8 s (bands at 81 k-points) to 11 s (bands at 59 k-points) on 16 vCPUs (AMD EPYC), summing to 29 s.", "r²SCAN+SOC single point with band energies (8 atoms, 90 k-points, bands at 16 k-points): 16 s on 4 vCPUs (AMD EPYC).", "Gaussian-process model of a hybrid's correction to the bands, 3 runs: 2 s each on 4 vCPUs (AMD EPYC), summing to 6 s.", "HSE06+SOC single point with band energies, 2 runs (8 atoms, 54 k-points, light settings): 52 s (bands at 20 k-points) and 80 s (bands at 28 k-points) on 16 vCPUs (AMD EPYC).", "BoltzTraP2, band interpolation and Boltzmann transport (8 atoms, 12 bands, 204 irreducible k-points): 7 s on 4 vCPUs (AMD EPYC).", "BoltzTraP2, band interpolation and search for valleys (8 atoms, 12 bands, 204 irreducible k-points): 5 s on 4 vCPUs (AMD EPYC).", "Together these used 45 vCPU-minutes."]}}